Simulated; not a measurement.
{"series": "In through openings in monolayer 1T-PtSe₂", "what_changes": "the opening", "about": "These values are gathered from the members' own records, and the series may have further members that aren't given here. A pair of members is compared in the methods that have both. The methods disagree on it if two put it in opposite orders, each by more than any stated margin, and it's otherwise too close to tell if one is within that margin. Signs are counted likewise. A percentage is null where the mean size is within the margin. Agreement between methods doesn't show that they're right.", "quantities": [{"quantity": "the barrier for one neutral atom to pass through, from where it lands on the upper face (0 where it falls into the opening; a low one can hide a deep trap, as it leaves out the energy to get away), in eV", "methods_and_checks": ["Plane-wave PAW DFT in our DFT code, on a neutral, free-standing sheet. r²SCAN+rVV10 (in TaS₂ and NbS₂, rev-vdW-DF2) relaxed the minima and paths, which the learned potential PET-MAD-S 1.6 proposed, and the other functionals are single points at its structures. The barriers are unchecked, as we found no measured one for a metal's passage through a known opening. Against related measurements, mostly on supported sheets or bulk crystals, r²SCAN+rVV10 missed two of our marks. Taking a top under the free atom's energy plus 0.3 eV as passable, it gave 4 of 5 reported outcomes (3 of them inferred with DFT's help), but not the only one that was blocked, Au at bilayer silica. For K on graphene it gave a binding 46% (0.46 eV) stronger, and a height just over 7% lower, than those on graphite, against marks of 25% and 7%. It met our marks on 6 bond lengths in graphene's holes (1.2% off on average; 4 are EXAFS fits of N-doped carbon powders) and on adatoms' sites and magnetism (5 of 6 right, but not Co's site). The search can miss a lower path or minimum. A second one, with other random starts and twice the effort, moved 5 of 58 random cases' barriers by over 0.1 eV: one down by 0.4 eV (53%), and four up by 8 to 14%. Another learned potential led DFT to a barrier over 0.1 eV lower in 2 of 27 (by 4 to 5%), and to such a deeper minimum in 1 of 28 (by 7% of its binding). Cells about twice as large moved 10 barriers by 0.05 eV on average (1.5% of their mean, but 45% of the smallest), and their binding energies by up to 7%, though the cases that depend most on the k-mesh weren't among them. In 4 cases VASP, on the same structures, differed by up to 0.02 eV in the barrier (at most 8%) and up to 0.13 eV in the binding energy (29% of that one)."], "members": [{"member": "no defect", "note": "A trap lies on the path, out of which the atom has to climb about 2.0 eV in r²SCAN+rVV10, more than the barrier from above. The finer k-mesh moved r²SCAN+rVV10's binding energy from 2.27 to 1.97 eV, so it probably depends on the cell's size too.", "r²SCAN+rVV10": 1.77, "HSE06+rVV10": 1.83, "rev-vdW-DF2": 2.0, "RPBE": 2.11}, {"member": "one Pt vacancy", "note": "A trap lies on the path, out of which the atom has to climb about 2.3 eV in r²SCAN+rVV10, more than the barrier from above. On the way from below the atom meets a trap, out of which it has to climb about 1.7 eV in r²SCAN+rVV10, more than the barrier from that side. In r²SCAN+rVV10 the opening holds the atom 4.0 eV more tightly than the perfect sheet does, so getting away costs more than passing. The finer k-mesh moved r²SCAN+rVV10's barrier from 0.60 to 0.36 eV, so it probably depends on the cell's size too.", "r²SCAN+rVV10": 0.36, "HSE06+rVV10": 0.32, "rev-vdW-DF2": 0.72, "RPBE": 0.95}, {"member": "one Se vacancy in the upper face", "note": "From above the atom can stop at a height of 2.2 Å, but a way that never rises more than 0.1 eV above that leads on to a minimum that is 0.10 eV lower, in r²SCAN+rVV10 on the coarser k-mesh, if the spin changes freely. So that minimum is taken as the landing. The highest hop stays outside the sheet, on one face, so the crossing itself is easier than the barrier. In r²SCAN+rVV10 the cell's moment is 3 μB at the upper landing and 1 at the top, so the barrier assumes that the spin changes freely on the way. The finer k-mesh moved r²SCAN+rVV10's binding energy from 2.84 to 3.10 eV, so it probably depends on the cell's size too. The finer k-mesh moved r²SCAN+rVV10's barrier from 1.31 to 1.66 eV, so it probably depends on the cell's size too.", "r²SCAN+rVV10": 1.66, "HSE06+rVV10": 1.82, "rev-vdW-DF2": 1.29, "RPBE": 1.17}, {"member": "two Se vacancies, one in each face and as close as they can be", "note": "From above the atom can stop at a height of 2.3 Å, but a way that never rises more than 0.1 eV above that leads on to a minimum that is 0.25 eV lower, in r²SCAN+rVV10 on the coarser k-mesh. So that minimum is taken as the landing. In r²SCAN+rVV10 the opening holds the atom 1.8 eV more tightly than the perfect sheet does, so getting away costs more than passing. The finer k-mesh moved r²SCAN+rVV10's binding energy from 3.20 to 3.49 eV, so it probably depends on the cell's size too. The finer k-mesh moved r²SCAN+rVV10's barrier from 0.81 to 0.96 eV, so it probably depends on the cell's size too.", "r²SCAN+rVV10": 0.96, "HSE06+rVV10": 0.96, "rev-vdW-DF2": 0.91, "RPBE": 0.91}], "agreement": {"margin": 0.1, "all methods": {"on_each_member's_sign": {"agree": 4, "disagree": 0}, "on_each_pair's_order": {"agree": 4, "disagree": 0, "too_close_to_tell": 2}}, "HSE06+rVV10 against r²SCAN+rVV10": {"on_each_member's_sign": {"agree": 4, "disagree": 0}, "on_each_pair's_order": {"agree": 5, "disagree": 0, "too_close_to_tell": 1}, "mean_difference": 0.045, "mean_absolute_difference_as_percent_of_the_mean_size": 5.5, "mean_absolute_difference_in_changes_between_members_as_percent_of_their_mean_size": 13.4}, "rev-vdW-DF2 against r²SCAN+rVV10": {"on_each_member's_sign": {"agree": 4, "disagree": 0}, "on_each_pair's_order": {"agree": 6, "disagree": 0}, "mean_difference": 0.0425, "mean_absolute_difference_as_percent_of_the_mean_size": 21.3, "mean_absolute_difference_in_changes_between_members_as_percent_of_their_mean_size": 50.1}, "RPBE against r²SCAN+rVV10": {"on_each_member's_sign": {"agree": 4, "disagree": 0}, "on_each_pair's_order": {"agree": 5, "disagree": 0, "too_close_to_tell": 1}, "mean_difference": 0.0975, "mean_absolute_difference_as_percent_of_the_mean_size": 30.9, "mean_absolute_difference_in_changes_between_members_as_percent_of_their_mean_size": 73.6}}}, {"quantity": "the atom's binding energy in the deepest minimum that was found at the opening with the sheet's atoms in their places, from the free atom (positive where it binds), in eV", "methods_and_checks": ["Plane-wave PAW DFT in our DFT code, on a neutral, free-standing sheet. r²SCAN+rVV10 (in TaS₂ and NbS₂, rev-vdW-DF2) relaxed the minima and paths, which the learned potential PET-MAD-S 1.6 proposed, and the other functionals are single points at its structures. The barriers are unchecked, as we found no measured one for a metal's passage through a known opening. Against related measurements, mostly on supported sheets or bulk crystals, r²SCAN+rVV10 missed two of our marks. Taking a top under the free atom's energy plus 0.3 eV as passable, it gave 4 of 5 reported outcomes (3 of them inferred with DFT's help), but not the only one that was blocked, Au at bilayer silica. For K on graphene it gave a binding 46% (0.46 eV) stronger, and a height just over 7% lower, than those on graphite, against marks of 25% and 7%. It met our marks on 6 bond lengths in graphene's holes (1.2% off on average; 4 are EXAFS fits of N-doped carbon powders) and on adatoms' sites and magnetism (5 of 6 right, but not Co's site). The search can miss a lower path or minimum. A second one, with other random starts and twice the effort, moved 5 of 58 random cases' barriers by over 0.1 eV: one down by 0.4 eV (53%), and four up by 8 to 14%. Another learned potential led DFT to a barrier over 0.1 eV lower in 2 of 27 (by 4 to 5%), and to such a deeper minimum in 1 of 28 (by 7% of its binding). Cells about twice as large moved 10 barriers by 0.05 eV on average (1.5% of their mean, but 45% of the smallest), and their binding energies by up to 7%, though the cases that depend most on the k-mesh weren't among them. In 4 cases VASP, on the same structures, differed by up to 0.02 eV in the barrier (at most 8%) and up to 0.13 eV in the binding energy (29% of that one)."], "members": [{"member": "no defect", "note": "In its deepest minimum the guest has opened a bond of the sheet, and pushed one Pt 1.5 Å from its site. That minimum still counts, as each atom keeps at least half of its bonds. The finer k-mesh moved r²SCAN+rVV10's binding energy from 2.27 to 1.97 eV, so it probably depends on the cell's size too.", "r²SCAN+rVV10": 1.97, "HSE06+rVV10": 1.95, "rev-vdW-DF2": 1.59, "RPBE": 0.99}, {"member": "one Pt vacancy", "note": "The finer k-mesh moved r²SCAN+rVV10's barrier from 0.60 to 0.36 eV, so it probably depends on the cell's size too.", "r²SCAN+rVV10": 5.73, "HSE06+rVV10": 5.88, "rev-vdW-DF2": 4.8, "RPBE": 4.08}, {"member": "one Se vacancy in the upper face", "note": "The finer k-mesh moved r²SCAN+rVV10's binding energy from 2.84 to 3.10 eV, so it probably depends on the cell's size too. The finer k-mesh moved r²SCAN+rVV10's barrier from 1.31 to 1.66 eV, so it probably depends on the cell's size too.", "r²SCAN+rVV10": 3.1, "HSE06+rVV10": 3.25, "rev-vdW-DF2": 2.54, "RPBE": 1.75}, {"member": "two Se vacancies, one in each face and as close as they can be", "note": "The finer k-mesh moved r²SCAN+rVV10's binding energy from 3.20 to 3.49 eV, so it probably depends on the cell's size too. The finer k-mesh moved r²SCAN+rVV10's barrier from 0.81 to 0.96 eV, so it probably depends on the cell's size too.", "r²SCAN+rVV10": 3.49, "HSE06+rVV10": 3.67, "rev-vdW-DF2": 2.91, "RPBE": 2.05}], "agreement": {"margin": 0.1, "all methods": {"on_each_member's_sign": {"agree": 4, "disagree": 0}, "on_each_pair's_order": {"agree": 6, "disagree": 0}}, "HSE06+rVV10 against r²SCAN+rVV10": {"on_each_member's_sign": {"agree": 4, "disagree": 0}, "on_each_pair's_order": {"agree": 6, "disagree": 0}, "mean_difference": 0.115, "mean_absolute_difference_as_percent_of_the_mean_size": 3.5, "mean_absolute_difference_in_changes_between_members_as_percent_of_their_mean_size": 5.1}, "rev-vdW-DF2 against r²SCAN+rVV10": {"on_each_member's_sign": {"agree": 4, "disagree": 0}, "on_each_pair's_order": {"agree": 6, "disagree": 0}, "mean_difference": -0.613, "mean_absolute_difference_as_percent_of_the_mean_size": 17.1, "mean_absolute_difference_in_changes_between_members_as_percent_of_their_mean_size": 14.3}, "RPBE against r²SCAN+rVV10": {"on_each_member's_sign": {"agree": 4, "disagree": 0}, "on_each_pair's_order": {"agree": 6, "disagree": 0}, "mean_difference": -1.36, "mean_absolute_difference_as_percent_of_the_mean_size": 37.9, "mean_absolute_difference_in_changes_between_members_as_percent_of_their_mean_size": 18.0}}}]}